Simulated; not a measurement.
{"formula": "Y2ScCSb", "space_group": "P4/mmm", "property": "orbital make-up of the electronic states", "method": {"name": "r²SCAN, with Löwdin's projections of the states", "program": "our DFT code", "known_error": "In our tests on 61 crystals, our DFT code and VASP agreed within 0.05 eV on a centre and 1 point on a share nine times in ten, but another choice of orbitals often changes a share by 10 to 60% of itself, and typically moves a centre by 0.1 eV, or by 0.3 for an early metal's d and 0.7 for a metal's p."}, "notes": ["Our DFT code projects the states on free atoms' orbitals, made orthogonal by Löwdin's method, and our own script averages over energy, so counts and shares are approximate.", "A shell's centre is the mean energy of the middle 80% of its filled states, over all its element's atoms, and its marks are the means around their 10% and 90% points. Its count includes its share of the bonds, so a formally empty shell has one too.", "Energies are from the Fermi level, and states are counted down to −17 eV. A shell may have gaps between its marks, so its centre is a mean and needn't be a level. Weight in a distant band can pull a mark far out, and the centre too.", "Densities of states are of both spins, and are converged to about 5%, except beside narrow peaks and in dips. Those at the Fermi level are averaged over about 0.1 eV, so beside a steep edge they take in its tail.", "The rest of the states lies in shells that aren't named, such as most elements' outer s, or in no orbital, as between the atoms. Most metals' empty p shells aren't projected on, so their neighbours' counts and shares take in part of that weight.", "The d shells of Y and Sc are wide enough to take in part of the neighbours' states, so their weight in the filled states and at the Fermi level can be too high.", "These states are calculated without spin–orbit coupling, which would split Sb 5p."], "values": {"filled_shells": {"Y 4d": {"electrons_per_atom": 2.2, "centre_eV": null, "lower_mark_eV": null, "upper_mark_eV": -0.3}, "Sc 3d": {"electrons_per_atom": 1.8, "centre_eV": -2.22, "lower_mark_eV": null, "upper_mark_eV": -0.2}, "C 2p": {"electrons_per_atom": 3.4, "centre_eV": -2.83, "lower_mark_eV": -4.4, "upper_mark_eV": -1.9}, "Sb 5s": {"electrons_per_atom": 1.5, "centre_eV": -10.35, "lower_mark_eV": -10.7, "upper_mark_eV": -9.8}, "Sb 5p": {"electrons_per_atom": 3.8, "centre_eV": -3.71, "lower_mark_eV": -4.8, "upper_mark_eV": -2.8}}, "states_at_the_fermi_level_per_eV_per_atom": 0.65, "mean_states_per_eV_per_atom_in_ranges_from_the_fermi_level": {"−1.5 to 0 eV": 0.28, "−0.3 to 0 eV": 0.58, "0 to 0.3 eV": 0.86, "0 to 1.5 eV": 0.95}, "shares_at_the_fermi_level_percent": {"Y 4d": 49, "Sc 3d": 36, "C 2p": 4, "Sb 5p": 3, "Sb 5s": 1, "the rest": 8}, "states_at_the_fermi_level_per_eV_per_atom_of_its_element": {"Y 4d": 0.79, "Sc 3d": 1.18, "C 2p": 0.12, "Sb 5s": 0.022, "Sb 5p": 0.094}}, "structure": {"cell": {"a": 4.877, "c": 4.54}, "sites": [["Y", "2e", 0, 0.5, 0.5], ["Sc", "1a", 0, 0, 0], ["C", "1b", 0, 0, 0.5], ["Sb", "1c", 0.5, 0.5, 0]], "relaxed_in": "r²SCAN", "starting_structure": "a calculated one from the Alexandria database"}, "ground_state": {"method": "r²SCAN", "program": "our DFT code", "energy_above_hull_meV_per_atom": 91, "magnetic_order": "none"}, "notes_on_the_results": {"notes": ["Part of Y 4d lies far down, among the s bands, which pull its lower mark down to −8.3 eV, and can pull its centre too, which comes out at −2.92 eV, so neither is given as a value.", "Part of Sc 3d lies far down, among the s bands, which pull its lower mark down to −6.5 eV, so that isn't given as a value.", "Within 1.5 eV of the Fermi level the density of states, per eV and atom and averaged over about 0.1 eV, is highest (1.48) at +0.85 eV. Within 1.5 eV of the Fermi level it is lowest (0.078) at −1.35 eV."]}, "run_times": {"this_property": ["Our DFT code, r²SCAN single point with density of states (5 atoms, 392 k-points, 2,940-point k-mesh for the density of states): 25 s on 4 vCPUs (AMD EPYC)."]}}